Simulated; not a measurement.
{"material": "amorphous Si₉₄La₆ oxide", "family": "silicate glasses and oxynitrides", "design": {"base": "Si", "second": "La", "second_percent": 6, "third": null, "third_percent": 0, "fourth": null, "fourth_percent": 0, "nitrogen": 0}, "nominal_atomic_percent": {"La": 2.02, "O": 66.33, "Si": 31.65}, "method": "One cell of this glass, which learned potentials quenched from the melt and DFT then relaxed. One cell's values scatter about the glass's. Springs kept the hot anions from pairing. So fast a quench leaves more disorder than a real glass has, and the composition may really crystallise or unmix. VASP then calculated the cells in r²SCAN+rVV10 at one k-point, without spin. A cell counts as relaxed if no force is over 0.15 eV/Å. A learned potential proposes how the ions follow a strain or a field, and directions in which it slides are pinned. That can leave one cell's modulus a fifth too high. The moduli are Voigt's averages, an upper bound. Neighbours are counted within 1.32 times the cation's usual distance to its three nearest anions, and their means are over the cations. The mean bond length averages each kind of bond's median. The formation energy is from the elements' crystals and molecules, whose runs had their own cutoff and k-meshes, with no correction. ε∞ and the Born charges are plain r²SCAN's. The spectrum is VASP's r²SCAN+U, with a U of 3 eV on La's 4f shell, in Dudarev's form. It is of independent electrons on a 2×2×2 mesh, with the empty bands raised by HSE06's shift from r²SCAN+U's levels. Tauc's line is fitted where α is 30,000 to 200,000 per cm, and no gap is given where it ends well below the cells' lowest transitions. The index is at 633 nm, from ε∞ in a finite field, with that spectrum's dispersion.", "check_against_measurements": {"summary": "Against measurements on dense films and bulk glasses of oxides and oxynitrides, this method's mean error, and its root-mean-square error in a change, were: density 1% low and 5% (45 cases); Young's modulus 18% low and 21% (29 cases); index 1% high and 3% (34 cases); dielectric constant κ 3% low and 37% (76 cases); Tauc gap 13% low and 23% (31 cases, and 1 with no value). Over amorphous materials of all sorts, they were 1% high and 2% for 50 bond lengths, and 1% high and 13% for 53 coordination numbers. No formation energy or thermal conductivity was compared. Those cases had no U on La, so the Tauc gap and the index with it haven't been compared with measurements.", "properties": {"density": {"bar": "met", "least_change_taken_as_resolved": "12%"}, "Young's modulus": {"bar": "missed, with an error in a change of 21% (23% among films), against a bar of 11% and 64% for predicting no change", "least_change_taken_as_resolved": "26%"}, "refractive index": {"bar": "missed, with an error in a change of 4.1% among films, against a bar of 3.5% and 19% for predicting no change", "least_change_taken_as_resolved": "7%"}, "dielectric constant κ": {"bar": "missed, with an error in a change of 37% (45% among films), against a bar of 15% and 90% for predicting no change", "least_change_taken_as_resolved": "57%"}, "Tauc gap": {"bar": "missed, with an error in a change of 23%, against a bar of 9% and 39% for predicting no change", "least_change_taken_as_resolved": "26%"}, "mean bond length": {"bar": "missed, with an error in a change of 2.7% among films, against a bar of 2% and 22% for predicting no change", "least_change_taken_as_resolved": "4%"}, "mean coordination number": {"bar": "missed, with an error in a change of 13% (15% among films), against a bar of 10% and 69% for predicting no change", "least_change_taken_as_resolved": "17%"}}}, "atoms_in_the_cell": {"La": 2, "O": 67, "Si": 32}, "density_g_per_cm3": 2.414, "youngs_modulus_gpa": 55.397, "mean_coordination": 4.088, "mean_bond_length_angstrom": 1.692, "formation_energy_ev_per_atom": -3.023, "static_dielectric_constant": 4.351, "refractive_index": 1.484, "tauc_gap_ev": 6.697, "bulk_modulus_gpa": 36.935, "shear_modulus_gpa": 22.158, "electronic_dielectric_constant": 2.178, "hse06_gap_between_levels_at_gamma_ev": 6.37, "failures": [], "structure_from_the_learned_potential": {"cubic_cell_side_angstrom": 11.565, "positions_angstrom": {"La": [[3.37, 10.572, 2.306], [4.055, 1.579, 10.852]], "O": [[7.501, 4.807, 2.861], [4.895, 0.662, 1.559], [7.188, 11.467, 0.657], [0.079, 5.928, 1.457], [2.767, 11.048, 11.4], [6.5, 10.142, 8.053], [10.598, 0.829, 9.414], [9.204, 1.315, 11.565], [0.123, 10.927, 1.972], [10.378, 3.321, 10.348], [10.471, 1.536, 2.642], [8.421, 11.018, 9.904], [7.937, 6.738, 4.723], [9.661, 10.432, 7.731], [1.489, 2.988, 4.521], [0.547, 3.06, 7.116], [2.058, 7.335, 8.554], [2.085, 8.993, 6.434], [6.074, 3.239, 4.368], [7.687, 9.416, 4.92], [8.682, 2.805, 4.072], [0.18, 1.51, 0.251], [10.879, 1.703, 5.185], [9.045, 5.584, 9.891], [7.843, 3.231, 9.532], [1.844, 4.967, 9.738], [4.184, 6.001, 10.136], [3.649, 8.619, 10.701], [4.429, 10.891, 9.504], [1.641, 1.357, 2.417], [11.48, 6.741, 10.049], [9.661, 10.304, 0.444], [2.075, 9.907, 8.996], [6.231, 2.799, 7.462], [8.44, 1.221, 7.917], [7.016, 2.159, 2.164], [4.062, 5.01, 4.563], [4.679, 6.529, 2.527], [2.154, 6.242, 3.143], [4.582, 9.007, 6.784], [3.46, 10.171, 4.513], [3.674, 7.571, 4.812], [9.619, 7.247, 0.167], [4.059, 2.802, 5.988], [11.14, 8.464, 1.837], [6.289, 1.017, 9.346], [5.712, 7.358, 0.144], [4.963, 0.551, 7.134], [3.721, 2.718, 3.337], [6.915, 7.796, 6.852], [9.262, 9.913, 2.919], [1.616, 3.916, 2.06], [4.95, 9.091, 1.974], [9.709, 4.067, 7.898], [7.081, 7.418, 2.336], [8.933, 0.234, 4.562], [0.239, 5.681, 7.728], [0.001, 8.738, 7.879], [3.864, 2.336, 8.693], [2.502, 5.909, 0.544], [10.936, 4.372, 5.516], [3.566, 3.641, 11.317], [9.494, 6.524, 2.688], [9.388, 8.105, 9.144], [6.84, 11.224, 3.184], [9.444, 8.144, 6.454], [5.563, 7.91, 9.064]], "Si": [[7.227, 2.123, 8.524], [2.136, 2.784, 3.065], [3.161, 10.075, 10.188], [3.064, 5.061, 10.828], [4.496, 3.459, 4.584], [9.879, 6.945, 10.172], [0.169, 0.98, 1.794], [4.774, 7.471, 10.401], [9.235, 4.063, 9.444], [7.312, 3.266, 3.337], [6.454, 0.629, 1.925], [1.593, 5.523, 1.808], [1.595, 8.772, 7.941], [10.471, 7.014, 1.525], [8.013, 8.021, 5.697], [5.55, 11.377, 8.443], [1.048, 6.172, 9.04], [5.581, 7.65, 1.743], [10.534, 1.764, 10.755], [3.473, 8.996, 5.582], [8.584, 11.383, 11.457], [11.099, 4.38, 7.153], [9.987, 8.842, 7.809], [4.681, 2.18, 7.341], [10.422, 9.899, 1.807], [9.31, 0.086, 8.7], [9.703, 1.564, 4.098], [0.248, 2.964, 5.509], [5.867, 8.674, 7.684], [7.966, 6.344, 3.148], [3.66, 6.364, 3.77], [8.14, 10.563, 3.892]]}}, "structure_relaxed_by_dft": {"cubic_cell_side_angstrom": 11.564, "positions_angstrom": {"La": [[3.392, 10.594, 2.308], [4.051, 1.588, 10.826]], "O": [[7.491, 4.805, 2.857], [4.901, 0.682, 1.553], [7.186, 11.455, 0.661], [0.083, 5.932, 1.452], [2.768, 11.048, 11.394], [6.512, 10.139, 8.047], [10.59, 0.834, 9.414], [9.189, 1.314, 11.559], [0.113, 10.924, 1.965], [10.373, 3.332, 10.356], [10.467, 1.534, 2.656], [8.409, 11.019, 9.889], [7.928, 6.732, 4.724], [9.67, 10.437, 7.721], [1.497, 2.986, 4.518], [0.569, 3.061, 7.126], [2.062, 7.332, 8.555], [2.089, 8.98, 6.429], [6.074, 3.227, 4.365], [7.682, 9.412, 4.925], [8.686, 2.814, 4.09], [0.168, 1.516, 0.261], [10.884, 1.706, 5.201], [9.049, 5.591, 9.865], [7.841, 3.23, 9.526], [1.84, 4.967, 9.754], [4.189, 5.997, 10.135], [3.641, 8.611, 10.697], [4.431, 10.875, 9.493], [1.638, 1.356, 2.418], [11.482, 6.757, 10.059], [9.659, 10.3, 0.426], [2.074, 9.905, 8.991], [6.221, 2.796, 7.457], [8.433, 1.219, 7.901], [7.041, 2.154, 2.167], [4.067, 5.008, 4.562], [4.687, 6.528, 2.528], [2.161, 6.248, 3.143], [4.583, 9.015, 6.79], [3.468, 10.172, 4.515], [3.691, 7.568, 4.82], [9.606, 7.236, 0.17], [4.053, 2.789, 5.972], [11.115, 8.461, 1.842], [6.286, 1.016, 9.342], [5.715, 7.361, 0.146], [4.965, 0.546, 7.132], [3.723, 2.728, 3.321], [6.909, 7.785, 6.852], [9.24, 9.934, 2.908], [1.612, 3.918, 2.056], [4.947, 9.091, 1.981], [9.714, 4.039, 7.892], [7.086, 7.423, 2.336], [8.925, 0.238, 4.575], [0.227, 5.679, 7.75], [0.003, 8.728, 7.871], [3.852, 2.337, 8.678], [2.514, 5.92, 0.548], [10.955, 4.373, 5.522], [3.569, 3.644, 11.34], [9.493, 6.505, 2.694], [9.39, 8.12, 9.147], [6.823, 11.231, 3.193], [9.438, 8.139, 6.456], [5.564, 7.914, 9.066]], "Si": [[7.224, 2.124, 8.516], [2.137, 2.787, 3.059], [3.161, 10.069, 10.183], [3.069, 5.062, 10.834], [4.498, 3.457, 4.576], [9.875, 6.953, 10.171], [0.161, 0.978, 1.8], [4.776, 7.47, 10.401], [9.233, 4.064, 9.437], [7.321, 3.265, 3.341], [6.461, 0.633, 1.924], [1.596, 5.528, 1.805], [1.595, 8.767, 7.936], [10.462, 7.004, 1.528], [8.008, 8.013, 5.699], [5.556, 11.369, 8.44], [1.048, 6.175, 9.052], [5.586, 7.652, 1.744], [10.523, 1.771, 10.758], [3.482, 8.993, 5.583], [8.574, 11.375, 11.445], [11.107, 4.373, 7.16], [9.988, 8.846, 7.805], [4.675, 2.175, 7.328], [10.403, 9.899, 1.801], [9.307, 0.089, 8.691], [9.704, 1.567, 4.119], [0.266, 2.961, 5.518], [5.871, 8.672, 7.685], [7.961, 6.339, 3.148], [3.668, 6.365, 3.771], [8.126, 10.569, 3.902]]}}, "run_times": ["melt and quench on the learned potential PET-MAD-S 1.6, 6 runs (101 atoms): 3,214 to 5,083 s each on 4 vCPUs (AMD EPYC, Intel Xeon).", "r²SCAN+rVV10 relaxation in VASP, 6 runs (101 atoms): 247 to 769 s each on 16 vCPUs (AMD EPYC, Intel Xeon).", "r²SCAN response to a field in VASP, 4 runs (101 atoms): 1,118 to 2,507 s each on 16 vCPUs (AMD EPYC, Intel Xeon).", "r²SCAN+rVV10 force constants in VASP, 4 runs (101 atoms): 658 to 1,329 s each on 16 vCPUs (AMD EPYC, Intel Xeon).", "r²SCAN+rVV10 elastic constants in VASP, 6 runs (101 atoms): 720 to 1,443 s each on 16 vCPUs (AMD EPYC, Intel Xeon).", "HSE06 levels in VASP, 4 runs (101 atoms): 160 to 276 s each on 16 vCPUs (AMD EPYC, Intel Xeon).", "r²SCAN response to a field in VASP (again, by damped steps, as the Born charges had missed their sum rule), 2 runs (101 atoms): 1,248 to 1,991 s each on 16 vCPUs (AMD EPYC).", "r²SCAN+U levels in VASP, 4 runs (101 atoms): 160 to 235 s each on 4 vCPUs (AMD EPYC, Intel Xeon).", "r²SCAN+U optical spectrum in VASP, 4 runs (101 atoms): 439 to 1,002 s each on 16 vCPUs (AMD EPYC, Intel Xeon)."]}